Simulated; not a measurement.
{"formula": "YbPtGe", "space_group": "Pnma", "property": "plasma frequency and Fermi velocity", "method": {"name": "r²SCAN", "program": "The DFT code and BoltzTraP2 26.3.1", "known_error": "In our tests on 28 metals, its plasma frequencies missed the measured ones by 13% in the median and were mostly too high, most of all in the magnets Fe and FeSn, at 1.7 and 2.6 times the measured."}, "notes": ["BoltzTraP2 interpolated the bands from 2760 irreducible k-points. The sums over the Fermi surface are at 300 K, without spin–orbit coupling. The plasma frequency is Drude's, unscreened. All electrons are taken to have one mean free path λ, which isn't calculated. Correlations that make electrons heavier are left out.", "The remaining notes are on the crystal's structure and ground state.", "A real form can lie above another if it is made at high pressure or temperature. DFT can also misrank two forms, as r²SCAN puts rutile above anatase, and hcp Co above bcc.", "r²SCAN binds trivalent Yb too weakly, by about 0.6 eV for each Yb atom beyond its usual error, and divalent YbCl₂ by 0.4, in our tests against measurement. It also puts Yb's filled 4f levels too high, which narrows the gap of a compound of divalent Yb or closes it."], "caution": "The crystal's structure or ground state is in some doubt; see the notes after the results.", "values": {"plasma_frequency_eV": 3.01, "rms_fermi_velocity_1e5_m_per_s": 2.65, "resistivity_times_mean_free_path_1e-16_ohm_m2": 15.8, "lowest_plasma_frequency_eV": 2.42, "highest_plasma_frequency_eV": 3.48, "resistivity_times_mean_free_path_along_best_axis_1e-16_ohm_m2": 11.7, "resistivity_times_mean_free_path_along_worst_axis_1e-16_ohm_m2": 23.9}, "structure": {"cell": {"a": 7.008, "b": 4.374, "c": 7.481}, "sites": [["Yb", "4c", 0.0051, 0.25, 0.2027], ["Pt", "4c", 0.2965, 0.25, 0.913], ["Ge", "4c", 0.1885, 0.25, 0.5859]], "relaxed_in": "r²SCAN", "starting_structure": "a calculated one from the Materials Project"}, "ground_state": {"method": "r²SCAN", "program": "dft", "energy_above_hull_meV_per_atom": 6, "magnetic_order": "none"}, "notes_on_the_results": {"notes": ["The plasma frequency is 3.48 eV along b, 3.02 along a and 2.42 along c, with a root mean square of 3.01. On their own k-mesh, these sums have 0.94 states per eV and atom at the Fermi level.", "The resistivity times λ is 11.7 × 10⁻¹⁶ Ω m² along b, 16.0 along a and 23.9 along c, with a harmonic mean of 15.8.", "The remaining notes are on the crystal's structure and ground state.", "The crystal lies 6 meV per atom above another structure of this formula, one built by analogy with a form of SmPtGe, in space group Pmmn.", "Spin–orbit coupling takes the ground state's density of states at the Fermi level from 0.96 to 2.05 per eV per atom. So large a change may come from a sharp peak, and is then unreliable."]}, "run_times": {"this_property": ["r²SCAN single point with band energies, 13 runs (12 atoms, 192 k-points): from 13 s (bands at 69 k-points) to 40 s (bands at 690 k-points) on 16 vCPUs (AMD EPYC), summing to 6.3 min.", "BoltzTraP2, band interpolation and Boltzmann transport, 5 runs (12 atoms, 34 bands): from 9 s (69 irreducible k-points) to 93 s (2,760 irreducible k-points) on 4 vCPUs (AMD EPYC), summing to 2.5 min.", "Together these used 1.9 vCPU-hours."]}}